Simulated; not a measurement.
{"formula": "Be2Sn2As3P", "space_group": "C2", "property": "orbital make-up of the electronic states", "method": {"name": "r²SCAN, with Löwdin's projections of the states", "program": "our DFT code", "known_error": "In our tests on 61 crystals, our DFT code and VASP agreed within 0.05 eV on a centre and 1 point on a share nine times in ten, but another choice of orbitals often changes a share by 10 to 60% of itself, and typically moves a centre by 0.1 eV, or by 0.3 for an early metal's d and 0.7 for a metal's p."}, "notes": ["Our DFT code projects the states on free atoms' orbitals, made orthogonal by Löwdin's method, and our own script averages over energy, so counts and shares are approximate.", "A shell's centre is the mean energy of the middle 80% of its filled states, over all its element's atoms, and its marks are the means around their 10% and 90% points. Its count includes its share of the bonds, so a formally empty shell has one too.", "Energies are from the valence-band top, and states are counted down to −17 eV. A shell may have gaps between its marks, so its centre is a mean and needn't be a level. Weight in a distant band can pull a mark far out, and the centre too.", "The shares of the highest filled and the lowest empty state are means over any states that are degenerate with them. Those within 0.3 eV can differ, since a flatter band nearby can outweigh that state.", "The rest of the states lies in shells that aren't named, such as most elements' outer s, or in no orbital, as between the atoms.", "These states are calculated without spin–orbit coupling, which would split Sn 5p."], "values": {"filled_shells": {"Sn 5s": {"electrons_per_atom": 1.3, "centre_eV": -7.9, "lower_mark_eV": -12.1, "upper_mark_eV": -4.8}, "Sn 5p": {"electrons_per_atom": 2.2, "centre_eV": null, "lower_mark_eV": null, "upper_mark_eV": -1.5}, "As 4s": {"electrons_per_atom": 1.4, "centre_eV": -11.0, "lower_mark_eV": -12.3, "upper_mark_eV": -6.5}, "As 4p": {"electrons_per_atom": 3.6, "centre_eV": -2.97, "lower_mark_eV": -6.2, "upper_mark_eV": -1.1}, "P 3p": {"electrons_per_atom": 3.6, "centre_eV": -3.26, "lower_mark_eV": -6.3, "upper_mark_eV": -1.3}}, "shares_within_0.3_eV_of_the_valence_band_top_percent": {"As 4p": 64, "P 3p": 16, "Sn 5p": 8, "As 4s": 1, "the rest": 11}, "shares_within_0.3_eV_of_the_conduction_band_bottom_percent": {"As 4p": 32, "Sn 5s": 26, "Sn 5p": 12, "P 3p": 11, "As 4s": 3, "the rest": 16}, "shares_of_the_highest_filled_state_percent": {"As 4p": 66, "P 3p": 17, "Sn 5p": 7, "As 4s": 1, "the rest": 9}, "shares_of_the_lowest_empty_state_percent": {"As 4p": 35, "Sn 5s": 32, "P 3p": 12, "Sn 5p": 8, "As 4s": 2, "the rest": 12}}, "structure": {"cell": {"a": 12.473, "b": 5.562, "c": 5.56, "beta": 116.28}, "sites": [["Be", "4c", 0.1214, 0, 0.3804], ["Sn", "4c", 0.1241, 0.4877, 0.87], ["As", "2a", 0, 0.7955, 0], ["As", "4c", 0.2499, 0.7439, 0.6951], ["P", "2b", 0, 0.1954, 0.5]], "relaxed_in": "r²SCAN", "starting_structure": "a calculated one from the Open Quantum Materials Database"}, "ground_state": {"method": "r²SCAN", "program": "our DFT code", "energy_above_hull_meV_per_atom": 3, "magnetic_order": "none"}, "notes_on_the_results": {"notes": ["Part of Sn 5p lies far down, among the s bands, which pull its lower mark down to −11.1 eV, and can pull its centre too, which comes out at −4.12 eV, so neither is given as a value.", "The remaining notes are on the crystal's structure and ground state.", "At its size, the gap in r²SCAN is typically 20 to 40% too narrow, by our tests, and can be under half the real one."]}, "run_times": {"this_property": ["Our DFT code, r²SCAN single point with density of states (8 atoms, 6×6×6 k-mesh, 11×11×11 k-mesh for the density of states): 26 s on 16 vCPUs (AMD EPYC)."]}}